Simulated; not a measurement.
{"formula": "GaAl3N4", "space_group": "Cm", "property": "phonon spectrum", "method": {"name": "harmonic phonons by finite displacements in r²SCAN", "program": "The DFT code for the forces and phonopy 4.13 for the interpolation, with our own scripts for the force constants and sums", "known_error": "In our tests of r²SCAN on insulators without moments, the highest optical frequency at Γ, without any longitudinal shift, was typically 1.3% from the measured one (91 crystals) and the entropy at 298 K 1.2% (62), with nine in ten within about 6 and 4%, but one soft polar mode was 30% too low."}, "notes": ["The force constants are from frozen waves at 14 distinct wavevectors, on a superlattice that is at least 12 Å across.", "The LO–TO splitting is from Born charges and ε∞ found by perturbation theory with r²SCAN.", "The optical frequencies at Γ are without the shift of the longitudinal modes.", "The sums over the modes are given whether or not the crystal survives to each temperature, and leave out anharmonicity and thermal expansion.", "An instability between the calculated wavevectors could be missed, as could a weak one to a uniform strain.", "The Debye temperature is that of a Debye spectrum with the same mean frequency, and can lie far from the usual one, which rests on the sound waves.", "The dispersion's lines are in the reciprocal axes of the conventional cell, and run from Γ up to the wave that doubles the primitive cell. A point with * is interpolated, which is least sure for the lowest branches, and can make a real mode imaginary. At ζ = 0 the longitudinal modes have their shift for that direction.", "Wavevectors q are in the reciprocal axes of the conventional cell.", "The remaining notes are on the crystal's structure and ground state.", "The gap in r²SCAN is typically 20 to 30% too narrow, by our tests."], "structure": {"cell": {"a": 11.437, "b": 3.125, "c": 5.41, "beta": 118.23}, "sites": [["Ga", "2a", 0, 0, 0], ["Al", "2a", 0.2479, 0, 0.5825], ["Al", "2a", 0.4992, 0, 0.4999], ["Al", "2a", 0.7503, 0, 0.0836], ["N", "2a", 0.1937, 0, 0.1936], ["N", "2a", 0.4357, 0, 0.7633], ["N", "2a", 0.6886, 0, 0.6899], ["N", "2a", 0.9389, 0, 0.2791]], "relaxed_in": "r²SCAN", "starting_structure": "an ordered model of a disordered alloy, made by putting other elements into a structure from the Materials Project or the Crystallography Open Database and relaxing it with the learned potential PET-OMat"}, "values": {"has_imaginary_modes": false, "highest_frequency_cm-1": 883, "optical_frequencies_at_gamma_cm-1": [191, 204, 227, 269, 271, 303, 474, 490, 568, 594, 606, 634, 650, 653, 660, 665, 677, 680, 724, 730, 732], "highest_longitudinal_frequency_at_gamma_cm-1": 883, "frequencies_at_zone_boundary_cm-1": {"q = (1, 0, 0)": [129, 137, 174, 174, 215, 225, 322, 326, 352, 383, 429, 514, 592, 617, 636, 650, 657, 666, 677, 682, 725, 741, 796, 833], "q = (0, 0, 1/2)": [143, 153, 194, 197, 241, 256, 292, 350, 362, 365, 411, 471, 593, 605, 650, 651, 666, 669, 676, 682, 731, 749, 810, 847], "q = (1, 0, 1/2)": [145, 152, 196, 197, 236, 255, 290, 358, 362, 363, 410, 476, 596, 608, 642, 650, 658, 666, 676, 688, 734, 750, 814, 846], "q = (1/2, 1/2, 1/2)": [177, 196, 222, 265, 298, 303, 320, 381, 429, 510, 521, 560, 610, 633, 643, 651, 663, 669, 674, 687, 720, 727, 731, 748], "q = (1/2, 1/2, 0)": [187, 214, 256, 269, 321, 352, 374, 383, 422, 477, 479, 525, 603, 637, 642, 650, 669, 680, 691, 694, 707, 720, 756, 757]}, "dispersion_cm-1": {"(ζ, 0, 0)": {"ζ = 0": [0, 0, 0, 191, 204, 228, 269, 271, 303, 476, 494, 568, 594, 630, 648, 650, 660, 665, 677, 680, 724, 730, 732, 866], "ζ = 1/4*": [44, 44, 83, 189, 202, 230, 260, 285, 308, 472, 485, 560, 594, 626, 644, 650, 658, 665, 677, 681, 726, 731, 741, 863], "ζ = 1/2": [84, 84, 159, 183, 197, 243, 244, 315, 317, 452, 465, 541, 593, 620, 639, 650, 657, 666, 677, 682, 727, 735, 762, 854], "ζ = 3/4*": [116, 119, 177, 184, 210, 225, 282, 320, 349, 410, 444, 521, 592, 617, 637, 650, 657, 666, 677, 682, 726, 739, 784, 841], "ζ = 1": [129, 137, 174, 174, 215, 225, 322, 326, 352, 383, 429, 514, 592, 617, 636, 650, 657, 666, 677, 682, 725, 741, 796, 833]}, "(0, ζ, 0)": {"ζ = 0": [0, 0, 0, 192, 204, 227, 269, 271, 303, 474, 490, 568, 606, 609, 634, 653, 658, 660, 669, 680, 724, 730, 732, 880], "ζ = 1/4*": [133, 144, 208, 225, 238, 280, 312, 374, 403, 456, 476, 542, 596, 626, 629, 649, 661, 667, 695, 699, 713, 719, 726, 845], "ζ = 1/2": [190, 209, 246, 288, 303, 367, 374, 390, 403, 463, 507, 516, 604, 635, 640, 654, 668, 679, 690, 694, 704, 733, 743, 762], "ζ = 3/4*": [183, 201, 214, 249, 297, 312, 359, 375, 387, 411, 421, 479, 623, 626, 641, 658, 662, 669, 687, 692, 710, 732, 787, 811], "ζ = 1": [129, 137, 174, 174, 215, 225, 322, 326, 352, 383, 429, 514, 592, 617, 636, 650, 657, 666, 677, 682, 725, 741, 796, 833]}, "(0, 0, ζ)": {"ζ = 0": [0, 0, 0, 191, 204, 227, 269, 272, 303, 474, 495, 568, 594, 618, 636, 650, 653, 665, 677, 680, 723, 730, 732, 880], "ζ = 1/8*": [46, 47, 85, 193, 216, 230, 266, 279, 302, 469, 487, 552, 594, 616, 640, 650, 653, 666, 677, 677, 724, 735, 745, 876], "ζ = 1/4*": [91, 92, 162, 199, 220, 255, 259, 299, 301, 453, 464, 516, 594, 610, 649, 650, 656, 666, 676, 677, 727, 742, 773, 867], "ζ = 3/8*": [126, 132, 200, 204, 222, 255, 295, 303, 331, 420, 429, 483, 594, 606, 650, 651, 666, 666, 677, 680, 730, 748, 798, 855], "ζ = 1/2": [143, 153, 194, 197, 241, 256, 292, 350, 362, 365, 411, 471, 593, 605, 650, 651, 666, 669, 676, 682, 731, 749, 810, 847]}}, "density_of_states": {"bin_width_cm-1": 50, "percent_of_modes": [0, 1, 2, 7, 8, 7, 7, 6, 5, 5, 3, 2, 12, 20, 9, 4, 3, 1]}, "mean_frequency_cm-1": 503, "mean_frequency_by_element_cm-1": {"Ga": 247, "Al": 434, "N": 619}, "debye_temperature_of_the_mean_frequency_K": 965, "widest_gap_cm-1": 24, "branch_groups": [{"branches": 12, "range_cm-1": [0, 568], "kinetic_energy_percent": {"Al": 58, "Ga": 24, "N": 19}}, {"branches": 12, "range_cm-1": [592, 883], "kinetic_energy_percent": {"N": 81, "Al": 17}}], "zero_point_energy_meV_per_atom": 93.6, "vibrational_free_energy_meV_per_atom": {"50 K": 94, "100 K": 93, "200 K": 89, "298 K": 80, "600 K": 22, "1000 K": -106}, "vibrational_entropy_J_per_K_mol_atoms": {"50 K": 0.2, "100 K": 1.6, "200 K": 6.2, "298 K": 11.4, "600 K": 24.7, "1000 K": 36.4}, "isochoric_heat_capacity_J_per_K_mol_atoms": {"50 K": 0.7, "100 K": 3.7, "200 K": 10.4, "298 K": 15.5, "600 K": 21.8, "1000 K": 23.7}, "isochoric_specific_heat_at_298_K_J_per_g_K": 0.601, "mean_on_site_force_constant_N_per_m": {"Ga": 320, "Al": 346, "N": 337}, "rms_displacement_along_one_axis_at_298_K_Å": {"Ga": 0.056, "Al": 0.056, "N": 0.059}, "rms_displacement_along_one_axis_at_0_K_Å": {"Ga": 0.034, "Al": 0.042, "N": 0.048}, "rms_displacement_by_axis_at_298_K_Å": {"Ga": {"a": 0.056, "b": 0.055, "c": 0.055}, "Al": {"a": 0.057, "b": 0.055, "c": 0.055}, "N": {"a": 0.059, "b": 0.059, "c": 0.059}}}, "ground_state": {"method": "r²SCAN", "program": "dft", "energy_above_hull_meV_per_atom": 5, "magnetic_order": "none"}, "notes_on_the_results": {"notes": ["The zone's boundary is listed only where a wave doubles the cell. The softest mode there has 77% of its kinetic energy on Ga and 15% on N, and moves the atoms mostly along b. Ga moves furthest."]}, "run_times": {"this_property": ["r²SCAN single point, 131 runs: from 6 s (8 atoms, 128 k-points) to 16 s (16 atoms, 64 k-points) on 4 vCPUs (AMD EPYC), summing to 26 min.", "r²SCAN single point, 152 runs (32 atoms, 32 k-points): 5 to 13 s each on 16 vCPUs (AMD EPYC), summing to 22 min.", "r²SCAN DFPT permittivity and Born charges with their ground state (8 atoms, 120 k-points, further k-points of its own for the field's response): 10 s on 4 vCPUs (AMD EPYC 9R45).", "phonopy, phonon spectrum and thermal properties from given force constants (8 atoms): 5 s on 4 vCPUs (Intel Xeon).", "phonopy, phonon density of states from given force constants (8 atoms): 3 s on 4 vCPUs (AMD EPYC).", "phonopy, phonon dispersion from given force constants (8 atoms): 2 s on 4 vCPUs (AMD EPYC).", "Together these used 7.6 vCPU-hours."]}}